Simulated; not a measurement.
{"formula": "GaAs", "space_group": "P6_3mc", "property": "elastic stiffness", "method": {"name": "r²SCAN, from the stresses under strains of about 1% with the atoms relaxed, at 0 K", "program": "dft", "known_error": "In our tests of r²SCAN on semiconductors and insulators without moments, the bulk modulus was typically 6% from the measured one (167 crystals), and the shear modulus 4%, mostly too high (57)."}, "notes": ["The constants are the independent ones, in Voigt's notation, with x along a and y in the plane of a and b.", "The first three moduli are a polycrystal's, as Hill's means of Reuss's and Voigt's bounds, and they give the sound speeds and the Debye temperature. The hydrostatic bulk modulus is a single crystal's, in the limit of zero pressure. The minimum conductivity is Cahill's estimate of what vibrations alone would carry in the same solid fully disordered, at high temperature, and isn't the crystal's.", "An elastically stable crystal can still have unstable vibrations."], "values": {"bulk_modulus_GPa": 72.1, "shear_modulus_GPa": 47.1, "young_modulus_GPa": 116, "poisson_ratio": 0.23, "elastically_stable": true, "elastic_constants_GPa": {"C11": 141, "C12": 45.0, "C13": 27.9, "C33": 165, "C44": 38.5}, "density_g_per_cm3": 5.28, "hydrostatic_bulk_modulus_GPa": 72.1, "bulk_modulus_bounds_GPa": [72.1, 72.1], "shear_modulus_bounds_GPa": [46.2, 48.1], "universal_anisotropy_index": 0.21, "bulk_over_shear_modulus": 1.53, "young_moduli_along_x_y_z_GPa": [124, 124, 156], "linear_compressibilities_along_x_y_z_per_TPa": [4.7, 4.7, 4.48], "longitudinal_sound_speed_km_per_s": 5.05, "transverse_sound_speed_km_per_s": 2.99, "mean_sound_speed_km_per_s": 3.31, "debye_temperature_K": 348, "minimum_lattice_thermal_conductivity_W_per_m_K": 0.76}, "measured": ["Measured on GaAs (F-43m): Debye temperature 362 K (273.2 K, calorimetric).", "Measured on GaAs (F-43m): Debye temperature 344 K (0 K).", "Measured on GaAs (F-43m): Poisson's ratio 0.24.", "Measured on GaAs (F-43m): Poisson's ratio 0.244 (isotropic average of measured elastic constants).", "Measured on GaAs (F-43m): Young's modulus 119 GPa (single crystal).", "Measured on GaAs (F-43m): Young's modulus 117 GPa.", "Measured on GaAs (F-43m): Young's modulus 116 GPa.", "Measured on GaAs (zincblende, F-43m): bulk modulus 77 GPa.", "Measured on GaAs (phase not stated): bulk modulus 75.5 GPa (298 K, cubic, from single-crystal elastic constants).", "Measured on GaAs (F-43m): bulk modulus 75.5 GPa.", "Measured on GaAs (zincblende, F-43m): density 5.317 g/cm³ (300 K).", "Measured on GaAs (F-43m): density 5.32 g/cm³ (semi-insulating).", "Measured on GaAs (F-43m): longitudinal speed of sound 5.24 km/s.", "Measured on GaAs (F-43m): longitudinal speed of sound 5.15 km/s (acoustic velocity for backward Brillouin scattering).", "Measured on GaAs (F-43m): shear modulus 46.6 GPa.", "Measured on GaAs (F-43m): transverse speed of sound 3.35 km/s (300 K).", "Measured on GaAs (F-43m): transverse speed of sound 3.35 km/s (single crystal, 300 K, piezoelectrically active shear mode)."], "structure": {"cell": {"a": 3.994, "c": 6.587}, "sites": [["Ga", "2b", "1/3", "2/3", 0], ["As", "2b", "1/3", "2/3", 0.3739]], "relaxed_in": "r²SCAN", "starting_structure": "a calculated one from the Open Quantum Materials Database"}, "ground_state": {"method": "r²SCAN", "program": "dft", "energy_above_hull_meV_per_atom": 11, "magnetic_order": "none"}, "notes_on_the_results": {"notes": ["The remaining notes are on the crystal's structure and ground state.", "The crystal lies 11 meV per atom above another structure of this formula, a measured one (COD 9008845) in space group F-43m.", "At its size, the gap in r²SCAN is typically 20 to 40% too narrow, by our tests, and can be under half the real one."]}, "run_times": {"this_property": ["r²SCAN relaxation in a fixed cell for the elastic constants, 2 runs (4 atoms, 847 k-points, 3 steps): 21 to 23 s each on 4 vCPUs (AMD EPYC).", "r²SCAN relaxation in a fixed cell for the elastic constants, 2 runs (4 atoms, 847 k-points, 3 steps): 14 to 47 s each on 16 vCPUs (AMD EPYC).", "Together these used 19 vCPU-minutes."]}}